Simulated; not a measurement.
{"step": "HfCp2(NH)* → HfCp2N* + H*", "abbreviations": {"Cp": "cyclopentadienyl, C5H5"}, "face": "HfN(100)", "about": "Part of a network of reactions for the thermal atomic layer deposition of HfN on itself. The slab was cut from the crystal at rev-vdW-DF2's lattice (a = 4.529 Å), and is 6.9 Å thick, with its lowest 50% of atoms held and Hf and N outermost. In rev-vdW-DF2 it had the lowest surface energy of 6 endings with the film's own formula, of 6 low-index faces that aren't polar, each in its smallest cell. In rev-vdW-DF2's tests of this slab with Cl, CO and an adatom, a finer k-mesh than the energies' moved an energy of adsorption by up to 0.02 eV (1.1%), a wider cell (where the site was the same) by 0.01 eV (0.6%), and more held layers by 0.07 eV (3.0%), where the percentages are of those energies' mean size. Its low work function can bring the program's warning of density in the vacuum, but 7.5 Å more vacuum moved the energies of NH₃, NH₂ and Br by at most 0.001 eV (0.1% of their binding). Vibrations are taken on a rigid slab, so by the reduced mass the stretch of a bond to one of its N, other than H's, can be a quarter or more too low.", "method": "Plane-wave PAW DFT in our DFT code. rev-vdW-DF2 made the structures and vibrations, from starts that learned potentials proposed, and r²SCAN+rVV10, optB88-vdW and RPBE are single points on those structures. optB88-vdW is close kin to rev-vdW-DF2, so their agreement shows little, and RPBE has no dispersion, so it binds large fragments too weakly. A star marks what is adsorbed. Each fragment is alone in its cell on a clean face, where a film that grows is crowded and rough. Energies are electronic, with no zero-point energy unless they say so. The slab is Hf60N60, with its lowest 60 atoms held, in a cell of 1.54 nm² by 27.5 Å, with a dipole correction. Its k-mesh is 2×2 shifted for structures and 3×3 shifted for energies, which are extrapolated from a Gaussian smearing of 0.2 eV. Each energy had a search for lower electronic states. rev-vdW-DF2's also tested for a magnet, and the other methods have spin only where it found one. Wavenumbers are with the slab held still, so by the reduced mass the stretch of a bond to one of its atoms is too low, by up to about half where that atom is much the lighter. Reactants and products are each at their lowest found, and apart, from runs that aren't among those timed here. Atoms count as bonded within 1.22 times the sum of their covalent radii plus 0.1 Å, and hollows of different stacking aren't told apart.", "search": "The learned potential PET-MAD began 18 scans and 40 guesses with the bonds half made, and refined the lowest, which it also tried at 24 other places. Another learned potential climbed from 32 copies of the lowest tops. A second search began from a low pose of HfCp2(NH)* that DFT had relaxed. DFT tried 7 of the lowest paths, and a lower one may exist. Moves between sites and conformers are taken to be faster than the step. One calculator jumped between all these structures, which is the likely cause of any warning on its trajectory's energy.", "known_errors": ["Against 15 barriers of small molecules on Ru, Rh, Ir and NiAl, derived from measurements (three are those of functionals that match molecular beams, one of them RPBE), the mean absolute error was 0.41 eV (46% of the mean size) in rev-vdW-DF2, 0.50 (55%) in r²SCAN+rVV10, 0.35 (39%) in optB88-vdW and 0.16 (18%) in RPBE. On average rev-vdW-DF2 put the 7 from the gas 0.56 eV (77%) too low, the 5 splittings on the surface 0.29 eV (31%) too low and the 3 recombinations 0.28 eV (22%) too high. In rev-vdW-DF2, 29 differences between them of over 0.2 eV (0.87 on average) were 58% off, and 86% had the right sign. So rev-vdW-DF2 missed our pass mark (0.2 eV and 25%, with differences under 50% off and 85% right in sign). RPBE met it. Trends between faces are barely tested. No measured case had a halogen, a precursor or a large ligand, or was on Mo or a silicide.", "In all 26 whole reactions that were checked against tabulated enthalpies (of metal halides, carbonyls and RuO₄), all four methods put the way from the gaseous precursor to the film too far uphill, by a mean 1.6 to 1.9 eV a molecule (47% to 57% of the mean size). Their spread doesn't show this error, and how it's shared among the steps is unknown.", "A random 162 steps were searched again on PET-MAD alone, about three times as hard and from another seed. In rev-vdW-DF2 its top was over 0.1 eV lower (about 14% of a typical barrier) in 24, and that much higher in 11. Only 10 of the lower ones were converged saddles that lead to the products, and those were at most 0.5 eV lower.", "As a test of the program alone, VASP made r²SCAN+rVV10 single points on the same structures for 1099 steps of smaller fragments without spin. Its barriers differed from our DFT code's by a mean 0.004 eV (0.6% of their mean size), and by at most 0.03."], "outcome": "The top is a saddle that was converged on DFT's forces, with a negative curvature along its mode. DFT relaxations from its two sides gave the structures before and after it. Those could stop at 0.05 eV/Å, so either may be a shelf and no true minimum.", "top_above_the_reactants_eV": {"rev-vdW-DF2": 1.77, "r²SCAN+rVV10": 1.83, "optB88-vdW": 1.85, "RPBE": 1.87, "range": "0.10 eV, 5% of their mean size (0.08 eV without RPBE)"}, "reaction_energy_eV": {"rev-vdW-DF2": 0.26, "r²SCAN+rVV10": 0.0, "optB88-vdW": 0.11, "RPBE": 0.15, "range": "0.26 eV, 200% of their mean size (0.26 eV without RPBE)", "signs": "too near zero to tell"}, "rates": {"about": "By transition-state theory, at kT/h over the highest in free energy of the top and the two sides, with no tunnelling, diffusion or count of equivalent paths. Where two fragments meet, a constant is per site, and is to be multiplied by both coverages. The adsorbate's atoms vibrate harmonically on a rigid slab, with imaginary modes and those under 50 cm⁻¹ raised to that, which understates the entropy of what is loosely bound.", "°C": [200, 300, 400], "forward": {"rev-vdW-DF2_zero_point_change_to_the_top_eV": -0.11, "rev-vdW-DF2_prefactor_over_the_top_at_300_°C_per_s": "4.1e+12", "log10_rate_constant_per_s": {"rev-vdW-DF2": [-5.1, -2.0, 0.2], "r²SCAN+rVV10": [-5.8, -2.5, -0.3], "optB88-vdW": [-5.9, -2.7, -0.4], "RPBE": [-6.2, -2.9, -0.6], "range": [1.1, 0.9, 0.8], "range_without_RPBE": [0.8, 0.7, 0.6]}}, "backward": {"rev-vdW-DF2_zero_point_change_to_the_top_eV": 0.0, "rev-vdW-DF2_prefactor_over_the_top_at_300_°C_per_s": "6.2e+12", "log10_rate_constant_per_s": {"rev-vdW-DF2": [-3.3, -0.5, 1.5], "r²SCAN+rVV10": [-6.7, -3.3, -0.9], "optB88-vdW": [-5.7, -2.5, -0.2], "RPBE": [-5.6, -2.4, -0.1], "range": [3.4, 2.8, 2.4], "range_without_RPBE": [3.4, 2.8, 2.4]}}}, "in_rev-vdW-DF2": {"apart": {"HfCp2(NH)*": "Hf to 4 Hf and 1 N; C to 1 Hf (×3); N to 1 Hf", "HfCp2N*": "Hf to 4 Hf and 1 N; C to 1 Hf (×3); N to 1 Hf", "H*": "H to 1 Hf"}, "along_the_path": {"before": {"eV_against_the_top_on_the_structures_mesh": -1.79, "parting_N22–H23_Å": 1.02, "bonded": "Hf to 4 Hf and 1 N; C to 1 Hf (×3); N to 1 Hf"}, "top": {"eV_against_the_top_on_the_structures_mesh": 0.0, "parting_N22–H23_Å": 1.46, "bonded": "Hf to 4 Hf and 1 N; C to 1 Hf (×2); N to 1 Hf; H to 1 Hf and 1 N"}, "after": {"eV_against_the_top_on_the_structures_mesh": -0.23, "parting_N22–H23_Å": 2.19, "bonded": "Hf to 4 Hf and 1 N; C to 1 Hf (×2); N to 1 Hf; H to 1 Hf and 1 N"}}, "at_the_top": {"bonds_to_the_slab_Å": {"Hf1–N(s)": [2.22], "Hf1–Hf(s)": [3.07, 3.07, 3.39, 3.42], "C2–Hf(s)": [2.38], "C4–Hf(s)": [2.69], "N22–Hf(s)": [2.09], "H23–N(s)": [1.25], "H23–Hf(s)": [2.13]}, "own_bonds_Å": {"Hf1–C2": 2.51, "Hf1–H3": 2.07, "C2–H3": 1.18, "C2–C4": 1.49, "C4–C6": 1.42, "C6–C8": 1.42, "C2–C10": 1.48, "C8–C10": 1.41, "Hf1–C12": 2.64, "Hf1–C14": 2.6, "C12–C14": 1.42, "Hf1–C16": 2.5, "C14–C16": 1.44, "Hf1–C18": 2.48, "C16–C18": 1.42, "Hf1–C20": 2.54, "C12–C20": 1.42, "C18–C20": 1.42, "Hf1–N22": 1.94}, "bader_charge_e": -0.96, "bader_charges_e": {"Hf1": 1.85, "C2": -0.45, "C4": -0.2, "C6": -0.12, "C8": -0.1, "C10": -0.17, "C12": -0.11, "C14": -0.23, "C16": -0.21, "C18": -0.14, "C20": -0.16, "N22": -1.49}, "work_function_eV": {"clean": 2.87, "with_it": 2.99}, "d_band_centre_of_the_bonded_atoms_when_clean_eV": 1.44, "largest_move_of_a_slab_atom_Å": 0.22, "wavenumbers_cm-1": "1313i 46 75 78 87 100 107 130 156 175 186 217 230 258 275 295 311 519 567 592 594 599 673 685 701 724 750 759 788 791 798 818 822 828 855 876 897 917 967 987 989 1024 1033 1039 1045 1054 1100 1109 1188 1223 1235 1335 1340 1359 1374 1390 1398 1404 1409 2128 3002 3066 3074 3088 3089 3102 3130 3142 3152", "structure_Å": "Hf1 0.00 0.00 2.19; C2 2.18 -1.23 2.35; H3 1.62 -0.74 3.26; C4 3.59 -0.74 2.35; H5 3.83 0.31 2.54; C6 4.47 -1.82 2.60; H7 5.54 -1.74 2.79; C8 3.71 -3.02 2.67; H9 4.10 -4.01 2.90; C10 2.35 -2.70 2.48; H11 1.51 -3.38 2.65; C12 -0.94 -1.90 3.76; H13 -0.41 -2.84 3.89; C14 -1.92 -1.65 2.78; H15 -2.42 -2.42 2.17; C16 -2.37 -0.29 2.94; H17 -3.22 0.16 2.44; C18 -1.64 0.27 4.02; H19 -1.73 1.29 4.39; C20 -0.74 -0.72 4.51; H21 -0.05 -0.60 5.35; N22 0.27 1.91 1.98; H23 -0.60 2.72 1.13; Hf(s) 1.75 -1.27 0.00; Hf(s) -1.44 -2.04 -0.11; Hf(s) -2.28 1.10 -0.12; Hf(s) 1.05 1.92 0.04; N(s) -0.25 -0.08 -0.02; Hf(s) 4.79 -0.46 -0.05; N(s) -1.06 3.12 0.03"}}, "notes": ["Whatever has over nine atoms other than H is in a wider cell than the rest. Each energy is taken against its own cell's clean slab."], "doubts": ["Some of these results are doubtful; see the notes after them."], "notes_on_the_results": {"doubts": ["HfCp2(NH)* has a ring that lies on the slab, and holds its Hf by only one carbon, so it's well on the way to splitting.", "HfCp2N* has a ring that lies on the slab, and holds its Hf by only one carbon, so it's well on the way to splitting."]}, "run_times": ["a search for a fragment's poses with the learned potential PET-MAD (143 atoms): 1,358 s on 16 vCPUs (AMD EPYC).", "a search for a step's saddles with the learned potential PET-MAD, 2 runs (143 atoms): 1,715 to 2,169 s each on 16 vCPUs (AMD EPYC, Intel Xeon).", "rev-vdW-DF2 search for a saddle and its ends in our DFT code, with the learned potential PET-MAD choosing the steps, 3 runs (143 atoms): 3,223 to 5,353 s each on 16 vCPUs (AMD EPYC, Intel Xeon).", "rev-vdW-DF2 relaxation of a slab in our DFT code (120 atoms): 125 s on 16 vCPUs (AMD EPYC).", "a run of our DFT code that needed more memory, 2 runs (120 to 143 atoms): 345 to 355 s each on 16 vCPUs (AMD EPYC, Intel Xeon).", "rev-vdW-DF2 single point on a slab in our DFT code, with a search for lower electronic states, 2 runs (120 to 143 atoms): 732 to 1,102 s each on 32 vCPUs (Intel Xeon).", "r²SCAN+rVV10 single point on a slab in our DFT code, with a search for lower electronic states, 2 runs (120 to 143 atoms): 566 to 994 s each on 16 vCPUs (AMD EPYC, Intel Xeon).", "optB88-vdW single point on a slab in our DFT code, with a search for lower electronic states, 2 runs (120 to 143 atoms): 271 to 323 s each on 16 vCPUs (Intel Xeon).", "RPBE single point on a slab in our DFT code, with a search for lower electronic states, 2 runs (120 to 143 atoms): 226 to 247 s each on 16 vCPUs (AMD EPYC, Intel Xeon).", "rev-vdW-DF2 single point on a slab in our DFT code, with a search for lower electronic states (120 atoms): 122 s on 16 vCPUs (AMD EPYC).", "searches for saddles and their ends with a learned potential, and not DFT (143 atoms): 14 s on one shared H100.", "rev-vdW-DF2 force constants of an adsorbate by finite differences in our DFT code, 4 runs (143 atoms): 1,834 to 2,334 s each on 16 vCPUs (AMD EPYC, Intel Xeon)."]}